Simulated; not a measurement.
{"formula": "HfZrAs2S2", "space_group": "Imm2", "property": "orbital make-up of the electronic states", "method": {"name": "r²SCAN, with Löwdin's projections of the states", "program": "our DFT code", "known_error": "In our tests on 61 crystals, our DFT code and VASP agreed within 0.05 eV on a centre and 1 point on a share nine times in ten, but another choice of orbitals often changes a share by 10 to 60% of itself, and typically moves a centre by 0.1 eV, or by 0.3 for an early metal's d and 0.7 for a metal's p."}, "notes": ["Our DFT code projects the states on free atoms' orbitals, made orthogonal by Löwdin's method, and our own script averages over energy, so counts and shares are approximate.", "A shell's centre is the mean energy of the middle 80% of its filled states, over all its element's atoms, and its marks are the means around their 10% and 90% points. Its count includes its share of the bonds, so a formally empty shell has one too.", "Energies are from the Fermi level, and states are counted down to −17 eV. A shell may have gaps between its marks, so its centre is a mean and needn't be a level. Weight in a distant band can pull a mark far out, and the centre too.", "Densities of states are of both spins, and are converged to about 5%, except beside narrow peaks and in dips. Those at the Fermi level are averaged over about 0.1 eV, so beside a steep edge they take in its tail.", "The rest of the states lies in shells that aren't named, such as most elements' outer s, or in no orbital, as between the atoms. Most metals' empty p shells aren't projected on, so their neighbours' counts and shares take in part of that weight.", "These states are calculated without spin–orbit coupling, which would split Hf 5d."], "structure": {"cell": {"a": 3.628, "b": 5.097, "c": 12.418}, "sites": [["Hf", "2a", 0, 0, 0], ["Zr", "2a", 0, 0, 0.277], ["As", "4d", 0, 0.2364, 0.6382], ["S", "2b", 0, 0.5, 0.3532], ["S", "2b", 0, 0.5, 0.9275]], "relaxed_in": "r²SCAN", "starting_structure": "a calculated one from the Open Quantum Materials Database"}, "values": {"filled_shells": {"Hf 5d": {"electrons_per_atom": 2.8, "centre_eV": null, "lower_mark_eV": null, "upper_mark_eV": -1.0}, "Zr 4d": {"electrons_per_atom": 2.8, "centre_eV": null, "lower_mark_eV": null, "upper_mark_eV": -0.9}, "As 4s": {"electrons_per_atom": 1.6, "centre_eV": -10.9, "lower_mark_eV": -12.9, "upper_mark_eV": -5.9}, "As 4p": {"electrons_per_atom": 3.6, "centre_eV": -3.04, "lower_mark_eV": null, "upper_mark_eV": -0.9}, "S 3p": {"electrons_per_atom": 4.6, "centre_eV": -3.59, "lower_mark_eV": -5.5, "upper_mark_eV": -1.7}}, "states_at_the_fermi_level_per_eV_per_atom": 0.18, "mean_states_per_eV_per_atom_in_ranges_from_the_fermi_level": {"−1.5 to 0 eV": 0.42, "−0.3 to 0 eV": 0.18, "0 to 0.3 eV": 0.13, "0 to 1.5 eV": 0.14}, "shares_at_the_fermi_level_percent": {"Zr 4d": 31, "As 4p": 27, "Hf 5d": 26, "S 3p": 10, "As 4s": 1, "the rest": 4}, "states_at_the_fermi_level_per_eV_per_atom_of_its_element": {"Hf 5d": 0.29, "Zr 4d": 0.34, "As 4s": 0.006, "As 4p": 0.15, "S 3p": 0.056}}, "ground_state": {"method": "r²SCAN", "program": "our DFT code", "energy_above_hull_meV_per_atom": 3, "magnetic_order": "none"}, "notes_on_the_results": {"notes": ["Part of Hf 5d lies far down, among the s bands, which pull its lower mark down to −10.7 eV, and can pull its centre too, which comes out at −3.63 eV, so neither is given as a value.", "Part of Zr 4d lies far down, among the s bands, which pull its lower mark down to −9.3 eV, and can pull its centre too, which comes out at −3.18 eV, so neither is given as a value.", "Part of As 4p lies far down, among the s bands, which pull its lower mark down to −7.4 eV, so that isn't given as a value.", "Within 1.5 eV of the Fermi level the density of states, per eV and atom and averaged over about 0.1 eV, is highest (0.82) at −1.35 eV. Within 1.5 eV of the Fermi level it is lowest (0.098) at +0.65 eV."]}, "run_times": {"this_property": ["Our DFT code, r²SCAN single point with density of states (6 atoms, 10×10×10 k-mesh, 19×19×19 k-mesh for the density of states): 49 s on 16 vCPUs (AMD EPYC)."]}}